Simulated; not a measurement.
{"formula": "Na3BaSr2BiAs2", "space_group": "Amm2", "property": "band gap", "method": {"name": "HSE06, without phonons or spin–orbit coupling, but for the values that name the coupling", "program": "dft", "known_error": "In our tests on 56 compounds of Tl, Pb or Bi, HSE06 without spin–orbit coupling missed the measured gap by 0.5 eV on average, and was usually too wide."}, "notes": ["The change that spin–orbit coupling makes to the gap is from HSE06 made self-consistent with it.", "In our tests on 16 gaps under 4 eV, HSE06 with the coupling was 0.2 eV narrower than measured on average, and it can be 1 eV narrower in an ionic crystal."], "structure": {"cell": {"a": 4.758, "b": 14.031, "c": 7.978}, "sites": [["Na", "2a", 0, 0, 0], ["Na", "4d", 0, 0.127, 0.3768], ["Ba", "2b", 0.5, 0, 0.6871], ["Sr", "4e", 0.5, 0.2152, 0.0389], ["Bi", "2b", 0.5, 0, 0.2458], ["As", "4d", 0, 0.1711, 0.7546]], "relaxed_in": "r²SCAN+rVV10", "starting_structure": "a calculated one from the Open Quantum Materials Database"}, "values": {"band_gap_eV": 1.16, "gap_type": "direct", "valence_top_at": "Γ", "conduction_bottom_at": "Γ", "least_direct_gap_eV": 1.16, "band_gap_with_spin_orbit_eV": 0.89, "least_direct_gap_with_spin_orbit_eV": 0.89}, "ground_state": {"method": "r²SCAN+rVV10", "program": "dft", "energy_above_hull_meV_per_atom": 24, "band_gap_eV": 1.12, "band_gap_with_spin_orbit_eV": 0.88, "magnetic_order": "none"}, "run_times": {"this_property": ["HSE06 single point with band energies (9 atoms, 60 k-points, bands at 2 k-points): 39 s on 16 vCPUs (Intel Xeon).", "HSE06 single point (9 atoms, 24 k-points): 9 s on 16 vCPUs (AMD EPYC).", "HSE06+SOC single point (9 atoms, 24 k-points): 2.0 min on 16 vCPUs (Intel Xeon).", "Together these used 45 vCPU-minutes."]}}